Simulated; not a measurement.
{"layers_of": "CH", "formula": "CH", "series": "Only the coverage changes.", "face": "Rh(211)", "about": "Part of a network of reactions for the thermal atomic layer deposition of Rh on itself. The slab was cut from the crystal at rev-vdW-DF2's lattice (a = 3.811 Å), and is 8.4 Å thick, with its lowest 50% of atoms held. It has (111) terraces three atoms wide, between (100) steps. In rev-vdW-DF2's tests of this slab with Cl, CO and an adatom, a finer k-mesh than the energies' moved an energy of adsorption by up to 0.02 eV (1.3%), a wider cell (where the site was the same) by 0.006 eV (0.4%), and more held layers by 0.03 eV (1.7%), where the percentages are of those energies' mean size. The clean slab has no moment in rev-vdW-DF2, but r²SCAN+rVV10 has a magnetic state that is 2 meV an atom lower, which isn't used.", "method": "Plane-wave PAW DFT in our DFT code. rev-vdW-DF2 made the structures and vibrations, from starts that learned potentials proposed, and r²SCAN+rVV10, optB88-vdW and RPBE are single points on those structures. optB88-vdW is close kin to rev-vdW-DF2, so their agreement shows little. RPBE has no dispersion, so it binds large fragments too weakly, to the slab and to each other. A star marks what is adsorbed. Energies are electronic, with no zero-point energy unless they say so. PET-MAD ran with D3 dispersion. The slab is Rh72, with its lowest 36 atoms held, in a cell of 1.07 nm² by 25 Å, with a dipole correction. Its k-mesh is 2×2 shifted for structures and 3×3 for energies, which are extrapolated from a Gaussian smearing of 0.2 eV. Each energy had a search for lower electronic states. rev-vdW-DF2's also tested for a magnet, and the other methods have spin only where it found one. Each layer is the lowest that was found with every copy whole and touching the slab, and with no atom of the slab over about 1.8 Å from its site. It has to repeat with the cell, so an order that doesn't fit is missed. Copies may not come within bonding distance, of about 1.25 single bonds, except by metal, Si or B atoms, or as bare P. Nothing here tests a layer against breaking up, or against a compound of the film.", "known_errors": ["Against 9 binding energies of H, O and small molecules on Ru, Rh and Ir, derived from measurements, the mean absolute error was 0.33 eV (29% of the mean size) in rev-vdW-DF2, 0.49 (43%) in r²SCAN+rVV10, 0.33 (29%) in optB88-vdW and 0.29 (25%) in RPBE. In rev-vdW-DF2, all of them were too strong. RPBE's error is mostly that of NH₃ and two alkanes, which it binds too weakly or not at all. In rev-vdW-DF2, 7 differences between them of over 0.2 eV (0.61 on average) were 25% off, and 100% had the right sign. So rev-vdW-DF2 missed our pass mark (0.2 eV and 25%, with differences under 50% off and 85% right in sign). Trends between faces are barely tested. No measured case had a halogen, a precursor or a large ligand, or was on Mo or a compound.", "Against the 7 densest layers seen in vacuum on Ru and Rh, the mean absolute error was 0.10 of a layer (17% of the mean size) in rev-vdW-DF2, 0.14 (23%) in r²SCAN+rVV10, 0.10 (17%) in optB88-vdW and 0.08 (14%) in RPBE. Ours end where one more molecule binds by under 30 kT, partly at assumed temperatures, and Cl's and Br's were 56% and 31% too dense in rev-vdW-DF2, though slow sticking may limit the measured ones. Against 2 measured falls of binding with coverage on Ru, the mean absolute error was 0.18 eV (41% of the mean size) in rev-vdW-DF2, 0.15 (34%) in r²SCAN+rVV10, 0.18 (40%) in optB88-vdW and 0.07 (16%) in RPBE. So rev-vdW-DF2 met our pass mark (20% in the layers, and 0.2 eV and 50% in the falls). No measured case was of a large ligand, or on Mo or a compound.", "For 42 random fragments and faces, a search twice as long from another seed differed by 0.010 eV a copy on average over 216 counts (4% of their mean change with coverage), and 0.24 at worst, where no atom of the slab had moved by over 0.8 Å. Where one had, it was 0.037 eV a copy on average over 69 counts (11% of their mean change with coverage), and 0.23 at worst.", "In 54 random cases with no spin in the narrower cells, VASP's r²SCAN+rVV10 gave the changes in a copy's mean energy with coverage within 0.011 eV of this program's on average (2.4% of their mean size), and 0.05 eV at worst."], "search": "At each count the learned potential PET-MAD began 80 to 112 relaxations, of ordered and random arrangements and of changes to the lowest. Another learned potential also ranked the lowest, with short anneals. DFT relaxed up to 4 of each count, and a lower one may exist.", "reaction": "CH4(g) → CH* + 1.5 H2(g)", "how_to_read": "A further copy's energy is the mean for those added since the row before. Structures have z from the clean slab's highest atom. Distances between copies leave out H. Only the last listed copy vibrates, with everything else still, and it needn't be a typical one.", "clean_face_in_rev-vdW-DF2": {"sides_Å": [[10.44, 0.0], [-2.09, 10.23]], "repeats_of_its_smallest_cell": 6, "work_function_eV": 5.15, "highest_atoms_Å": "Rh 5.91 0.85 -2.24; Rh 5.91 9.37 -2.24; Rh 3.82 2.55 -2.24; Rh 8.00 7.67 -2.24; Rh -0.35 5.96 -2.24; Rh 1.74 4.26 -2.24; Rh 0.00 8.52 -1.37; Rh 2.08 6.82 -1.37; Rh 0.00 0.00 -1.37; Rh 4.17 5.11 -1.37; Rh 6.26 3.41 -1.37; Rh 8.35 1.70 -1.37; Rh 2.43 9.36 -0.72; Rh 4.51 7.66 -0.72; Rh 2.43 0.84 -0.72; Rh 6.60 5.95 -0.72; Rh 8.69 4.25 -0.72; Rh 0.34 2.55 -0.72; Rh 4.83 1.66 0.00; Rh 6.92 -0.05 0.00; Rh 2.75 3.36 0.00; Rh 6.92 8.48 0.00; Rh -1.43 6.77 0.00; Rh 0.66 5.07 0.00"}, "layers": [{"copies": 1, "per_nm²": 0.9, "each_further_copy_eV": {"rev-vdW-DF2": 0.53, "r²SCAN+rVV10": 0.5, "optB88-vdW": 0.65, "RPBE": 1.03, "range": "0.53 eV, 78% of their mean size (0.15 eV without RPBE)", "signs": "agree"}, "in_rev-vdW-DF2": {"copies_by_their_bonds": {"C to 4 Rh": 1}, "bonds_to_the_slab_Å": {"C–Rh": "2.09 to 2.10"}, "mean_bader_charge_e": -0.39, "work_function_eV": 5.06, "largest_move_of_a_slab_atom_Å": 0.07, "the_last_copy's_wavenumbers_cm-1": "367 375 452 728 754 2893", "structure_Å": "C 9.00 8.89 0.17; H 9.33 9.30 1.14"}}, {"copies": 4, "per_nm²": 3.7, "each_further_copy_eV": {"rev-vdW-DF2": 0.58, "r²SCAN+rVV10": 0.59, "optB88-vdW": 0.65, "RPBE": 1.01, "range": "0.43 eV, 61% of their mean size (0.07 eV without RPBE)", "signs": "agree"}, "mean_of_all_copies_eV": {"rev-vdW-DF2": 0.56, "r²SCAN+rVV10": 0.57, "optB88-vdW": 0.65, "RPBE": 1.01}, "in_rev-vdW-DF2": {"copies_by_their_bonds": {"C to 3 Rh": 2, "C to 4 Rh": 2}, "bonds_to_the_slab_Å": {"C–Rh": "1.95 to 2.12"}, "to_the_nearest_other_copy_Å": "3.92 to 3.94", "mean_bader_charge_e": -0.38, "work_function_eV": 4.74, "largest_move_of_a_slab_atom_Å": 0.15, "the_last_copy_is_bonded": "C to 4 Rh", "the_last_copy's_wavenumbers_cm-1": "354 396 464 732 755 2909", "structure_Å": "C 5.19 8.48 0.93; H 4.99 8.23 1.99; C -1.42 8.95 0.18; H -1.07 9.38 1.14; C -0.98 5.13 0.96; H -1.16 4.87 2.01; C 6.92 2.11 0.18; H 7.25 2.53 1.16"}}, {"copies": 6, "per_nm²": 5.6, "each_further_copy_eV": {"rev-vdW-DF2": 0.63, "r²SCAN+rVV10": 0.64, "optB88-vdW": 0.71, "RPBE": 1.08, "range": "0.45 eV, 59% of their mean size (0.08 eV without RPBE)", "signs": "agree"}, "mean_of_all_copies_eV": {"rev-vdW-DF2": 0.59, "r²SCAN+rVV10": 0.59, "optB88-vdW": 0.67, "RPBE": 1.04}, "in_rev-vdW-DF2": {"copies_by_their_bonds": {"C to 3 Rh": 3, "C to 4 Rh": 3}, "bonds_to_the_slab_Å": {"C–Rh": "1.97 to 2.11"}, "to_the_nearest_other_copy_Å": "3.92", "mean_bader_charge_e": -0.39, "work_function_eV": 4.53, "largest_move_of_a_slab_atom_Å": 0.13, "the_last_copy_is_bonded": "C to 4 Rh", "the_last_copy's_wavenumbers_cm-1": "371 394 469 736 744 2917", "structure_Å": "C 5.23 8.54 0.98; H 5.04 8.30 2.04; C 3.14 1.72 0.98; H 2.95 1.48 2.04; C -1.39 8.95 0.18; H -1.06 9.36 1.15; C -1.03 5.13 0.97; H -1.22 4.89 2.04; C 6.96 2.13 0.18; H 7.29 2.54 1.15; C 2.78 5.54 0.18; H 3.12 5.95 1.15"}}, {"copies": 8, "per_nm²": 7.5, "each_further_copy_eV": {"rev-vdW-DF2": 1.01, "r²SCAN+rVV10": 1.08, "optB88-vdW": 1.08, "RPBE": 1.49, "range": "0.48 eV, 41% of their mean size (0.07 eV without RPBE)", "signs": "agree"}, "mean_of_all_copies_eV": {"rev-vdW-DF2": 0.69, "r²SCAN+rVV10": 0.71, "optB88-vdW": 0.77, "RPBE": 1.15}, "in_rev-vdW-DF2": {"copies_by_their_bonds": {"C to 3 Rh": 5, "C to 4 Rh": 3}, "bonds_to_the_slab_Å": {"C–Rh": "1.95 to 2.14"}, "to_the_nearest_other_copy_Å": "2.83 to 3.47", "mean_bader_charge_e": -0.35, "work_function_eV": 4.36, "largest_move_of_a_slab_atom_Å": 0.2, "the_last_copy_is_bonded": "C to 3 Rh", "the_last_copy's_wavenumbers_cm-1": "395 454 605 671 727 2962", "structure_Å": "C 8.99 2.44 0.33; H 8.79 2.18 1.38; C 1.65 1.99 0.84; H 1.46 1.68 1.89; C 2.72 5.58 0.18; H 3.10 5.99 1.14; C -1.39 8.94 0.17; H -1.06 9.38 1.13; C 4.91 3.79 0.17; H 5.25 4.26 1.12; C 5.28 8.45 1.03; H 5.05 8.13 2.06; C 5.12 0.01 1.02; H 4.86 -0.26 2.05; C -1.03 5.21 1.05; H -1.15 5.00 2.13"}}, {"copies": 10, "per_nm²": 9.4, "each_further_copy_eV": {"rev-vdW-DF2": 1.4, "r²SCAN+rVV10": 1.48, "optB88-vdW": 1.48, "RPBE": 1.91, "range": "0.51 eV, 33% of their mean size (0.08 eV without RPBE)", "signs": "agree"}, "mean_of_all_copies_eV": {"rev-vdW-DF2": 0.83, "r²SCAN+rVV10": 0.87, "optB88-vdW": 0.91, "RPBE": 1.3}, "in_rev-vdW-DF2": {"copies_by_their_bonds": {"C to 3 Rh": 7, "C to 4 Rh": 3}, "bonds_to_the_slab_Å": {"C–Rh": "1.94 to 2.23"}, "to_the_nearest_other_copy_Å": "2.69 to 3.16", "mean_bader_charge_e": -0.33, "work_function_eV": 4.19, "largest_move_of_a_slab_atom_Å": 0.23, "the_last_copy_is_bonded": "C to 3 Rh", "the_last_copy's_wavenumbers_cm-1": "401 474 605 715 764 2963", "structure_Å": "C 7.18 6.70 1.06; H 6.86 6.33 2.04; C 8.99 2.41 0.32; H 8.79 2.14 1.37; C 1.31 8.01 0.16; H 1.16 7.80 1.22; C 1.64 2.00 0.86; H 1.45 1.69 1.90; C 2.73 5.52 0.22; H 3.11 5.94 1.17; C -1.40 9.03 0.18; H -1.05 9.45 1.14; C 4.91 3.80 0.18; H 5.24 4.26 1.13; C 5.18 8.50 1.07; H 4.86 8.14 2.06; C 5.17 0.09 1.09; H 4.94 -0.15 2.14; C -1.01 5.08 1.10; H -1.18 4.77 2.15"}}, {"copies": 12, "per_nm²": 11.2, "each_further_copy_eV": {"rev-vdW-DF2": 1.51, "r²SCAN+rVV10": 1.57, "optB88-vdW": 1.63, "RPBE": 2.16, "range": "0.65 eV, 38% of their mean size (0.12 eV without RPBE)", "signs": "agree"}, "mean_of_all_copies_eV": {"rev-vdW-DF2": 0.95, "r²SCAN+rVV10": 0.98, "optB88-vdW": 1.03, "RPBE": 1.44}, "in_rev-vdW-DF2": {"copies_by_their_bonds": {"C to 3 Rh": 6, "C to 4 Rh": 6}, "bonds_to_the_slab_Å": {"C–Rh": "1.98 to 2.10"}, "to_the_nearest_other_copy_Å": "2.69 to 2.70", "mean_bader_charge_e": -0.35, "work_function_eV": 4.11, "largest_move_of_a_slab_atom_Å": 0.25, "the_last_copy_is_bonded": "C to 3 Rh", "the_last_copy's_wavenumbers_cm-1": "441 479 635 726 841 2956", "structure_Å": "C 7.93 5.45 0.88; H 7.75 5.23 1.95; C 3.75 8.85 0.88; H 3.57 8.63 1.95; C 2.79 5.55 0.17; H 3.17 6.01 1.10; C 4.88 3.85 0.17; H 5.26 4.31 1.11; C 9.06 0.44 0.17; H 9.43 0.90 1.10; C -1.38 8.96 0.17; H -1.01 9.42 1.10; C 0.71 7.26 0.17; H 1.08 7.72 1.10; C 6.97 2.14 0.17; H 7.34 2.60 1.10; C -0.42 3.74 0.89; H -0.60 3.52 1.95; C 3.75 0.33 0.89; H 3.57 0.11 1.95; C 1.66 2.04 0.89; H 1.48 1.82 1.95; C 5.84 7.15 0.88; H 5.66 6.93 1.95"}}, {"copies": 14, "per_nm²": 13.1, "each_further_copy_eV": {"rev-vdW-DF2": 2.56, "r²SCAN+rVV10": 2.73, "optB88-vdW": 2.55, "RPBE": 2.97, "range": "0.42 eV, 16% of their mean size (0.18 eV without RPBE)", "signs": "agree"}, "mean_of_all_copies_eV": {"rev-vdW-DF2": 1.18, "r²SCAN+rVV10": 1.23, "optB88-vdW": 1.25, "RPBE": 1.66}, "in_rev-vdW-DF2": {"copies_by_their_bonds": {"C to 3 Rh": 8, "C to 4 Rh": 4, "C to 2 Rh": 2}, "bonds_to_the_slab_Å": {"C–Rh": "1.88 to 2.19"}, "to_the_nearest_other_copy_Å": "2.63 to 2.74", "mean_bader_charge_e": -0.3, "work_function_eV": 3.87, "largest_move_of_a_slab_atom_Å": 0.67, "the_last_copy_is_bonded": "C to 3 Rh", "the_last_copy's_wavenumbers_cm-1": "508 515 618 837 839 2936", "structure_Å": "C 7.78 5.32 0.86; H 7.50 4.98 1.87; C -0.34 6.20 1.85; H -0.52 6.17 2.94; C 1.97 4.31 1.85; H 1.98 4.14 2.94; C 6.97 10.65 0.16; H 7.34 11.11 1.10; C 4.83 3.83 0.25; H 5.27 4.28 1.16; C 1.26 7.98 0.12; H 1.13 7.87 1.19; C 3.39 6.24 0.12; H 3.31 6.09 1.19; C 9.05 8.91 0.25; H 9.41 9.43 1.16; C 3.72 0.36 0.87; H 3.49 0.10 1.91; C 5.87 7.13 0.87; H 5.66 6.85 1.91; C 3.78 8.90 0.88; H 3.57 8.63 1.93; C 6.95 2.14 0.16; H 7.33 2.60 1.10; C 1.57 1.87 0.86; H 1.29 1.52 1.87; C 9.88 3.58 0.87; H 9.56 3.19 1.85"}}, {"copies": 16, "per_nm²": 15.0, "each_further_copy_eV": {"rev-vdW-DF2": 2.8, "r²SCAN+rVV10": 2.96, "optB88-vdW": 2.79, "RPBE": 3.22, "range": "0.43 eV, 15% of their mean size (0.17 eV without RPBE)", "signs": "agree"}, "mean_of_all_copies_eV": {"rev-vdW-DF2": 1.38, "r²SCAN+rVV10": 1.45, "optB88-vdW": 1.44, "RPBE": 1.86}, "in_rev-vdW-DF2": {"copies_by_their_bonds": {"C to 3 Rh": 10, "C to 2 Rh": 4, "C to 4 Rh": 2}, "bonds_to_the_slab_Å": {"C–Rh": "1.89 to 2.12"}, "to_the_nearest_other_copy_Å": "2.60 to 2.84", "mean_bader_charge_e": -0.27, "work_function_eV": 3.68, "largest_move_of_a_slab_atom_Å": 0.74, "the_last_copy_is_bonded": "C to 3 Rh", "the_last_copy's_wavenumbers_cm-1": "519 560 625 854 899 2938", "structure_Å": "C 7.83 5.37 0.89; H 7.48 4.95 1.85; C -0.17 6.18 2.01; H -0.16 6.20 3.11; C 2.04 4.29 1.87; H 2.05 4.11 2.96; C 6.23 1.24 1.59; H 6.45 1.50 2.64; C 6.94 10.68 0.29; H 7.35 11.18 1.18; C -0.86 9.66 0.08; H -0.96 9.58 1.17; C 4.90 3.82 0.29; H 5.31 4.32 1.18; C 1.26 7.93 0.12; H 1.19 7.85 1.21; C 3.38 6.21 0.09; H 3.32 6.09 1.17; C 7.97 7.97 1.87; H 7.79 7.94 2.96; C 3.67 0.31 0.88; H 3.37 0.00 1.89; C 5.75 7.07 0.87; H 5.45 6.72 1.87; C 3.75 8.77 0.88; H 3.50 8.42 1.89; C 7.60 2.91 0.03; H 7.49 2.78 1.11; C 1.61 1.93 0.87; H 1.32 1.57 1.87; C 9.96 3.63 0.89; H 9.62 3.21 1.85"}}, {"copies": 17, "per_nm²": 15.9, "each_further_copy_eV": {"rev-vdW-DF2": 3.0, "r²SCAN+rVV10": 3.14, "optB88-vdW": 3.03, "RPBE": 3.47, "range": "0.47 eV, 15% of their mean size (0.14 eV without RPBE)", "signs": "agree"}, "mean_of_all_copies_eV": {"rev-vdW-DF2": 1.47, "r²SCAN+rVV10": 1.55, "optB88-vdW": 1.54, "RPBE": 1.95}, "in_rev-vdW-DF2": {"copies_by_their_bonds": {"C to 3 Rh": 11, "C to 2 Rh": 5, "C to 4 Rh": 1}, "bonds_to_the_slab_Å": {"C–Rh": "1.88 to 2.12"}, "to_the_nearest_other_copy_Å": "2.57 to 2.83", "mean_bader_charge_e": -0.26, "work_function_eV": 3.51, "largest_move_of_a_slab_atom_Å": 0.72, "the_last_copy_is_bonded": "C to 3 Rh", "the_last_copy's_wavenumbers_cm-1": "489 497 608 837 963 3037", "structure_Å": "C 7.81 5.35 0.88; H 7.46 4.94 1.84; C -0.06 6.21 1.94; H 0.08 6.36 3.02; C 2.21 4.49 1.71; H 2.53 4.67 2.76; C 6.04 1.36 1.71; H 6.15 1.71 2.76; C 6.10 9.71 1.94; H 6.21 9.87 3.02; C -0.84 9.63 0.12; H -0.87 9.58 1.20; C 4.88 3.85 0.28; H 5.28 4.34 1.18; C 1.28 7.94 0.11; H 1.24 7.87 1.20; C 3.43 6.26 0.06; H 3.36 6.14 1.15; C 8.22 7.94 1.97; H 8.34 8.09 3.06; C 3.66 0.31 0.85; H 3.37 -0.01 1.86; C 5.77 7.02 0.88; H 5.44 6.59 1.84; C 3.68 8.78 0.89; H 3.37 8.38 1.87; C 7.54 2.91 0.06; H 7.43 2.82 1.15; C 1.66 1.94 0.85; H 1.40 1.59 1.86; C 9.96 3.65 0.89; H 9.62 3.27 1.87; C 9.61 1.14 0.11; H 9.55 1.08 1.20"}}, {"copies": 18, "per_nm²": 16.9, "each_further_copy_eV": {"rev-vdW-DF2": 3.28, "r²SCAN+rVV10": 3.47, "optB88-vdW": 3.34, "RPBE": 3.76, "range": "0.48 eV, 14% of their mean size (0.19 eV without RPBE)", "signs": "agree"}, "mean_of_all_copies_eV": {"rev-vdW-DF2": 1.57, "r²SCAN+rVV10": 1.66, "optB88-vdW": 1.64, "RPBE": 2.05}, "in_rev-vdW-DF2": {"copies_by_their_bonds": {"C to 3 Rh": 12, "C to 2 Rh": 6}, "bonds_to_the_slab_Å": {"C–Rh": "1.88 to 1.99"}, "to_the_nearest_other_copy_Å": "2.64 to 2.70", "mean_bader_charge_e": -0.25, "work_function_eV": 3.28, "largest_move_of_a_slab_atom_Å": 0.62, "the_last_copy_is_bonded": "C to 3 Rh", "the_last_copy's_wavenumbers_cm-1": "527 581 638 889 916 2942", "structure_Å": "C 3.68 8.77 0.88; H 3.37 8.39 1.86; C 6.18 1.18 1.87; H 6.33 1.36 2.96; C 4.09 2.88 1.87; H 4.24 3.06 2.96; C 8.27 8.00 1.87; H 8.42 8.18 2.96; C -0.08 6.29 1.87; H 0.07 6.47 2.96; C 3.38 6.27 0.09; H 3.32 6.20 1.17; C 9.64 1.16 0.09; H 9.58 1.08 1.17; C 7.55 2.86 0.09; H 7.49 2.79 1.17; C 5.47 4.56 0.09; H 5.41 4.49 1.17; C 2.01 4.59 1.87; H 2.15 4.77 2.96; C 6.18 9.70 1.87; H 6.33 9.88 2.96; C -0.49 3.66 0.88; H -0.81 3.27 1.86; C 5.77 7.07 0.88; H 5.45 6.68 1.86; C 7.86 5.37 0.88; H 7.54 4.98 1.86; C 1.60 1.96 0.88; H 1.28 1.57 1.86; C 1.29 7.97 0.09; H 1.23 7.90 1.17; C -0.80 9.68 0.09; H -0.86 9.60 1.17; C 3.68 0.25 0.88; H 3.37 -0.14 1.86"}}], "denser_layers": "With 19 copies PET-MAD's relaxations left no such layer: two copies came within bonding distance (32 starts). DFT didn't try that count. So the last row is where the search ended, and a real layer may saturate before or after it.", "whether_the_methods_agree_on_further_copies": {"margin_eV": 0.05, "on_each_member's_sign": {"agree": 10, "disagree": 0}, "on_each_pair's_order": {"agree": 43, "disagree": 0, "too_close_to_tell": 2}}, "run_times": ["a search for a fragment's layers with the learned potential PET-MAD (120 atoms): 3,348 s on 16 vCPUs (AMD EPYC).", "anneals by molecular dynamics, and relaxations with a learned potential, and not DFT, 10 runs (74 to 108 atoms): 100 to 151 s each on one shared H100.", "relaxations with a learned potential, and not DFT, 10 runs (74 to 108 atoms): 1 to 2 s each on one shared H100.", "rev-vdW-DF2 relaxation of a slab in our DFT code, 37 runs (72 to 108 atoms): 34 to 268 s each on 16 vCPUs (AMD EPYC, Intel Xeon).", "rev-vdW-DF2 single point on a slab in our DFT code, with a search for lower electronic states, 12 runs (72 to 108 atoms): 25 to 612 s each on 16 vCPUs (AMD EPYC, Intel Xeon).", "r²SCAN+rVV10 single point on a slab in our DFT code, with a search for lower electronic states, 11 runs (72 to 108 atoms): 122 to 340 s each on 16 vCPUs (AMD EPYC).", "optB88-vdW single point on a slab in our DFT code, with a search for lower electronic states, 11 runs (72 to 108 atoms): 38 to 96 s each on 16 vCPUs (AMD EPYC).", "RPBE single point on a slab in our DFT code, with a search for lower electronic states, 11 runs (72 to 108 atoms): 29 to 90 s each on 16 vCPUs (AMD EPYC).", "rev-vdW-DF2 force constants of an adsorbate by finite differences in our DFT code, 10 runs (74 to 108 atoms): 287 to 428 s each on 16 vCPUs (AMD EPYC, Intel Xeon)."]}